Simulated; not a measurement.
{"material": "amorphous Si₈₆Mg₁₄ oxide", "family": "silicate glasses and oxynitrides", "design": {"base": "Si", "second": "Mg", "second_percent": 14, "third": null, "third_percent": 0, "fourth": null, "fourth_percent": 0, "nitrogen": 0}, "nominal_atomic_percent": {"Mg": 4.9, "O": 65.03, "Si": 30.07}, "method": "One cell of this glass, which learned potentials quenched from the melt and DFT then relaxed. One cell's values scatter about the glass's. Springs kept the hot anions from pairing. So fast a quench leaves more disorder than a real glass has, and the composition may really crystallise or unmix. VASP then calculated the cells in r²SCAN+rVV10 at one k-point, without spin. A cell counts as relaxed if no force is over 0.15 eV/Å. A learned potential proposes how the ions follow a strain or a field, and directions in which it slides are pinned. That can leave one cell's modulus a fifth too high. The moduli are Voigt's averages, an upper bound. Neighbours are counted within 1.32 times the cation's usual distance to its three nearest anions, and their means are over the cations. The mean bond length averages each kind of bond's median. The formation energy is from the elements' crystals and molecules, whose runs had their own cutoff and k-meshes, with no correction. The electrons' responses are plain r²SCAN's. The spectrum is of independent electrons on a finer mesh, with the empty bands raised by HSE06's shift. Tauc's line is fitted where α is 30,000 to 200,000 per cm, and no gap is given where it ends well below the cells' lowest transitions. The index is at 633 nm, from ε∞ in a finite field, with that spectrum's dispersion.", "check_against_measurements": {"summary": "Against measurements on dense films and bulk glasses of oxides and oxynitrides, this method's mean error, and its root-mean-square error in a change, were: density 1% low and 5% (45 cases); Young's modulus 18% low and 21% (29 cases); index 1% high and 3% (34 cases); dielectric constant κ 3% low and 37% (76 cases); Tauc gap 13% low and 23% (31 cases, and 1 with no value). Over amorphous materials of all sorts, they were 1% high and 2% for 50 bond lengths, and 1% high and 13% for 53 coordination numbers. No formation energy or thermal conductivity was compared.", "properties": {"density": {"bar": "met", "least_change_taken_as_resolved": "12%"}, "Young's modulus": {"bar": "missed, with an error in a change of 21% (23% among films), against a bar of 11% and 64% for predicting no change", "least_change_taken_as_resolved": "26%"}, "refractive index": {"bar": "missed, with an error in a change of 4.1% among films, against a bar of 3.5% and 19% for predicting no change", "least_change_taken_as_resolved": "7%"}, "dielectric constant κ": {"bar": "missed, with an error in a change of 37% (45% among films), against a bar of 15% and 90% for predicting no change", "least_change_taken_as_resolved": "45%"}, "Tauc gap": {"bar": "missed, with an error in a change of 23%, against a bar of 9% and 39% for predicting no change", "least_change_taken_as_resolved": "26%"}, "mean bond length": {"bar": "missed, with an error in a change of 2.7% among films, against a bar of 2% and 22% for predicting no change", "least_change_taken_as_resolved": "4%"}, "mean coordination number": {"bar": "missed, with an error in a change of 13% (15% among films), against a bar of 10% and 69% for predicting no change", "least_change_taken_as_resolved": "17%"}}}, "atoms_in_the_cell": {"Mg": 5, "O": 65, "Si": 30}, "density_g_per_cm3": 2.308, "youngs_modulus_gpa": 54.75, "mean_coordination": 4.029, "mean_bond_length_angstrom": 1.686, "formation_energy_ev_per_atom": -2.929, "static_dielectric_constant": 4.492, "refractive_index": 1.487, "tauc_gap_ev": 6.849, "bulk_modulus_gpa": 29.591, "shear_modulus_gpa": 22.973, "electronic_dielectric_constant": 2.186, "hse06_gap_between_levels_at_gamma_ev": 5.709, "failures": [], "structure_from_the_learned_potential": {"cubic_cell_side_angstrom": 11.305, "positions_angstrom": {"Mg": [[10.114, 6.353, 6.947], [6.689, 7.943, 4.203], [4.053, 7.119, 5.298], [10.249, 4.231, 9.338], [0.574, 7.443, 4.838]], "O": [[10.592, 0.47, 0.426], [1.499, 7.158, 9.063], [3.723, 3.86, 8.412], [9.888, 10.517, 7.01], [4.802, 8.292, 3.794], [2.853, 4.523, 10.806], [8.034, 8.761, 6.998], [1.088, 3.871, 4.045], [7.701, 1.548, 10.91], [3.189, 8.991, 8.611], [9.79, 6.199, 1.445], [6.978, 10.522, 0.065], [3.969, 6.46, 8.409], [3.579, 7.471, 10.758], [5.881, 7.644, 6.088], [8.62, 9.608, 4.651], [10.794, 6.022, 3.726], [7.911, 8.162, 10.853], [7.852, 6.677, 8.439], [3.226, 8.673, 1.696], [2.704, 0.574, 1.235], [9.955, 3.804, 4.918], [5.709, 1.399, 6.663], [7.764, 4.257, 9.131], [2.221, 11.086, 10.086], [0.379, 5.693, 5.948], [6.584, 2.288, 1.879], [2.956, 10.412, 3.519], [0.151, 4.815, 11.047], [11.074, 0.388, 9.109], [6.578, 0.412, 8.934], [10.198, 8.35, 2.969], [4.116, 0.09, 8.388], [10.372, 8.09, 5.967], [6.437, 6.108, 10.478], [0.146, 1.705, 2.713], [8.454, 5.091, 6.613], [7.054, 0.856, 4.279], [1.84, 3.403, 1.612], [7.733, 4.043, 0.404], [2.373, 7.944, 4.303], [5.775, 2.826, 4.42], [8.122, 6.788, 3.583], [9.117, 2.16, 1.814], [4.838, 0.717, 2.812], [9.783, 11.014, 2.748], [1.324, 5.982, 1.383], [11.147, 7.554, 11.041], [9.977, 2.607, 10.255], [3.645, 2.013, 10.47], [5.893, 4.972, 7.464], [3.7, 5.414, 6.052], [2.57, 1.752, 3.556], [8.803, 10.654, 9.518], [5.423, 3.771, 10.433], [7.99, 2.558, 6.176], [7.863, 9.215, 2.151], [1.126, 1.978, 10.771], [4.334, 9.942, 10.776], [10.222, 3.504, 7.543], [5.715, 8.353, 0.942], [6.139, 8.386, 8.824], [10.427, 6.271, 8.839], [5.831, 10.131, 6.898], [10.799, 8.984, 8.898]], "Si": [[10.249, 1.014, 1.904], [6.676, 1.935, 5.49], [7.551, 0.138, 10.169], [2.439, 1.087, 11.023], [6.428, 8.66, 7.204], [11.179, 6.227, 0.626], [1.385, 2.69, 2.999], [3.246, 0.509, 2.767], [1.632, 4.578, 0.541], [3.888, 3.538, 9.997], [6.042, 1.679, 3.244], [4.248, 5.13, 7.494], [9.561, 6.789, 2.951], [9.289, 9.274, 6.137], [3.343, 8.828, 3.321], [9.224, 3.588, 6.351], [7.845, 2.495, 0.892], [10.157, 10.465, 8.636], [9.152, 9.6, 3.097], [7.086, 7.373, 9.695], [3.486, 10.345, 9.434], [7.405, 5.228, 7.853], [5.571, 0.191, 7.714], [10.941, 1.397, 10.398], [11.247, 4.765, 4.719], [6.826, 4.528, 10.473], [4.194, 8.617, 0.413], [3.061, 7.482, 9.219], [11.264, 7.518, 9.42], [7.146, 9.063, 0.686]]}}, "structure_relaxed_by_dft": {"cubic_cell_side_angstrom": 11.297, "positions_angstrom": {"Mg": [[10.08, 6.368, 6.956], [6.671, 7.916, 4.205], [4.046, 7.113, 5.297], [10.276, 4.237, 9.332], [0.577, 7.433, 4.858]], "O": [[10.594, 0.468, 0.418], [1.493, 7.142, 9.072], [3.726, 3.836, 8.397], [9.873, 10.521, 7.003], [4.799, 8.293, 3.796], [2.857, 4.515, 10.792], [8.027, 8.75, 6.99], [1.083, 3.87, 4.052], [7.701, 1.56, 10.889], [3.188, 8.968, 8.603], [9.795, 6.188, 1.453], [6.971, 10.523, 0.061], [3.964, 6.435, 8.405], [3.582, 7.452, 10.753], [5.869, 7.629, 6.091], [8.622, 9.609, 4.645], [10.791, 6.022, 3.735], [7.916, 8.161, 10.838], [7.836, 6.673, 8.424], [3.221, 8.658, 1.699], [2.694, 0.574, 1.238], [9.94, 3.8, 4.916], [5.694, 1.404, 6.653], [7.74, 4.253, 9.123], [2.209, 11.061, 10.086], [0.357, 5.691, 5.967], [6.596, 2.274, 1.874], [2.953, 10.408, 3.517], [0.157, 4.821, 11.041], [11.071, 0.397, 9.097], [6.566, 0.412, 8.918], [10.196, 8.347, 2.96], [4.101, 0.079, 8.374], [10.363, 8.088, 5.968], [6.431, 6.111, 10.474], [0.162, 1.7, 2.713], [8.445, 5.081, 6.61], [7.053, 0.842, 4.279], [1.838, 3.412, 1.617], [7.727, 4.057, 0.413], [2.368, 7.94, 4.311], [5.787, 2.827, 4.406], [8.121, 6.79, 3.592], [9.129, 2.169, 1.8], [4.841, 0.712, 2.802], [9.781, 11.012, 2.744], [1.346, 5.995, 1.378], [11.144, 7.568, 11.046], [9.972, 2.62, 10.25], [3.646, 1.998, 10.46], [5.88, 4.961, 7.435], [3.674, 5.401, 6.037], [2.586, 1.763, 3.559], [8.797, 10.654, 9.511], [5.415, 3.768, 10.437], [7.983, 2.545, 6.182], [7.864, 9.213, 2.14], [1.129, 1.981, 10.758], [4.33, 9.926, 10.765], [10.216, 3.498, 7.548], [5.715, 8.347, 0.94], [6.13, 8.391, 8.819], [10.408, 6.274, 8.848], [5.829, 10.127, 6.879], [10.791, 8.984, 8.89]], "Si": [[10.255, 1.016, 1.9], [6.672, 1.932, 5.486], [7.541, 0.147, 10.154], [2.436, 1.076, 11.016], [6.418, 8.655, 7.197], [11.185, 6.236, 0.635], [1.394, 2.694, 3.004], [3.248, 0.512, 2.767], [1.642, 4.582, 0.542], [3.888, 3.523, 9.985], [6.048, 1.671, 3.236], [4.234, 5.111, 7.476], [9.561, 6.786, 2.956], [9.28, 9.274, 6.132], [3.338, 8.825, 3.324], [9.216, 3.578, 6.353], [7.851, 2.502, 0.882], [10.149, 10.467, 8.628], [9.147, 9.598, 3.09], [7.078, 7.373, 9.685], [3.478, 10.328, 9.425], [7.385, 5.221, 7.842], [5.556, 0.193, 7.7], [10.935, 1.404, 10.387], [11.235, 4.76, 4.731], [6.816, 4.529, 10.47], [4.192, 8.603, 0.417], [3.059, 7.46, 9.216], [11.253, 7.522, 9.424], [7.145, 9.061, 0.678]]}}, "run_times": ["melt and quench on the learned potential PET-MAD-S 1.6, 6 runs (100 atoms): 2,757 to 3,868 s each on 4 vCPUs (Intel Xeon).", "r²SCAN+rVV10 relaxation in VASP, 6 runs (100 atoms): 273 to 364 s each on 16 vCPUs (AMD EPYC, Intel Xeon).", "r²SCAN response to a field in VASP, 4 runs (100 atoms): 958 to 1,609 s each on 16 vCPUs (AMD EPYC, Intel Xeon).", "r²SCAN response to a field in VASP (again, by damped steps, as the Born charges had missed their sum rule), 3 runs (100 atoms): 1,329 to 2,135 s each on 16 vCPUs (AMD EPYC).", "r²SCAN+rVV10 force constants in VASP, 4 runs (100 atoms): 451 to 747 s each on 16 vCPUs (AMD EPYC, Intel Xeon).", "r²SCAN+rVV10 elastic constants in VASP, 6 runs (100 atoms): 650 to 953 s each on 16 vCPUs (AMD EPYC, Intel Xeon).", "HSE06 levels in VASP, 4 runs (100 atoms): 122 to 197 s each on 16 vCPUs (AMD EPYC, Intel Xeon).", "r²SCAN optical spectrum in VASP, 4 runs (100 atoms): 423 to 802 s each on 16 vCPUs (AMD EPYC, Intel Xeon)."]}